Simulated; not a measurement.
{"material": "amorphous Zr₃₅Hf₂₅La₂₅Ti₁₅ oxide", "nominal_atomic_percent": {"Hf": 8.7, "La": 8.7, "O": 65.22, "Ti": 5.22, "Zr": 12.17}, "how_its_cells_were_made": "The learned potential PET-MAD-S 1.6 cooled 6 melts of about 99 atoms (starting temperature 4400 to 4500 K) at 97 to 99 K/ps, with its pressure corrected to DFT's, to 45% of their starting temperature, and then to 300 K in a few ps. VASP, in r²SCAN+rVV10 without spin, then relaxed each glass's atoms and volume at 0 K. Springs kept the hot anions from pairing. So fast a quench leaves more disorder than a real glass has, and the composition may really crystallise or unmix.", "cell": "Number 5 of 6. One cell's values scatter about the glass's.", "atoms_in_the_cell": {"Hf": 9, "La": 8, "O": 64, "Ti": 5, "Zr": 12}, "structure": {"method": "A learned potential's quench, last relaxed in r²SCAN+rVV10 by our DFT code.", "cubic_cell_side_angstrom": 10.846, "positions_angstrom": {"Hf": [[9.2, 4.09, 6.29], [8.97, 5.83, 2.63], [3.38, 9.99, 5.48], [6.42, 1.37, 6.28], [1.26, 4.24, 3.52], [1.25, 3.49, 8.63], [1.12, 2.09, 0.58], [10.61, 8.89, 10.62], [8.93, 10.12, 5.9]], "La": [[0.32, 9.06, 3.5], [5.1, 1.23, 10.8], [9.06, 2.31, 3.39], [8.89, 6.4, 8.96], [5.51, 7.2, 7.28], [5.61, 4.72, 2.23], [1.47, 7.08, 7.33], [6.38, 8.19, 0.63]], "O": [[6.97, 10.58, 5.05], [9.39, 6.13, 0.67], [7.07, 10.56, 10.6], [2.28, 0.3, 6.79], [10.0, 0.42, 4.53], [4.76, 8.39, 5.24], [4.51, 4.96, 4.28], [5.23, 3.57, 10.76], [2.2, 8.31, 5.52], [9.76, 10.0, 1.41], [10.26, 6.86, 3.75], [6.21, 8.57, 9.09], [4.77, 2.9, 6.27], [8.33, 8.44, 7.4], [7.3, 6.91, 2.54], [7.81, 0.12, 7.6], [8.49, 8.78, 4.31], [2.72, 0.99, 1.01], [9.46, 10.67, 9.71], [10.76, 3.18, 4.9], [4.81, 0.14, 6.61], [2.31, 5.7, 2.46], [0.12, 7.21, 9.53], [4.03, 8.96, 0.3], [10.46, 3.06, 7.51], [2.12, 2.86, 6.8], [10.07, 5.89, 6.86], [1.85, 0.19, 4.31], [3.73, 6.01, 6.38], [9.8, 1.96, 0.95], [7.67, 4.77, 7.51], [3.83, 0.17, 9.19], [7.56, 1.03, 2.0], [2.83, 3.05, 4.18], [4.78, 7.19, 2.88], [6.24, 9.69, 2.49], [1.85, 5.36, 5.08], [2.56, 8.44, 3.1], [2.45, 6.51, 10.63], [1.1, 2.28, 2.59], [0.72, 7.84, 1.23], [2.18, 5.2, 8.53], [4.38, 0.11, 3.96], [7.93, 4.07, 2.03], [1.39, 9.68, 9.84], [8.26, 2.3, 6.55], [4.96, 1.89, 2.3], [5.06, 5.22, 8.62], [10.47, 4.5, 9.85], [4.78, 6.14, 0.57], [7.49, 4.98, 10.24], [3.4, 8.33, 8.13], [10.61, 4.5, 2.07], [5.78, 1.96, 8.37], [0.44, 1.79, 9.55], [10.41, 8.65, 5.88], [3.15, 2.8, 9.23], [8.15, 2.5, 9.71], [7.04, 6.98, 5.47], [8.58, 8.37, 10.19], [8.7, 4.92, 4.54], [1.82, 3.92, 0.2], [10.41, 0.35, 7.0], [6.72, 2.09, 4.33]], "Ti": [[6.14, 0.66, 3.27], [7.74, 9.53, 8.9], [8.67, 0.36, 0.62], [3.15, 9.41, 9.55], [3.59, 4.23, 5.65]], "Zr": [[3.69, 4.89, 10.04], [3.67, 1.61, 7.64], [0.79, 1.35, 5.74], [9.43, 1.45, 8.39], [9.08, 7.13, 5.47], [3.05, 1.38, 3.01], [6.44, 8.32, 4.0], [6.49, 3.81, 8.89], [3.31, 6.89, 4.4], [3.19, 7.45, 1.44], [8.94, 3.85, 0.23], [0.65, 5.81, 0.42]]}}, "density": {"method": "The volume that VASP's r²SCAN+rVV10 gave after the learned potential's quench.", "known_error": "It was 4% from the measured density (root mean square) in 45 oxide glasses and dense films.", "g_per_cm3": 6.61}, "thermal_conductivity": {"method": "Calculated by the harmonic theory of Allen and Feldman, in r²SCAN+rVV10 without spin, by our plane-wave PAW DFT code. That relaxed the cell's atoms again at its volume, to 0.003 eV/Å, and found its force constants by perturbation theory, at 500 eV and Γ. They were interpolated to 4×4×4 wavevectors, with the long-ranged forces of the Born charges. A mode's diffusivity sums its couplings to the others by the heat flux, and we gave that sum's delta function a Gaussian's standard deviation of 1.1 meV, which is four spacings of the lower half of the modes. The modes have Bose–Einstein statistics, and the structure is frozen at every temperature. Anharmonicity, the long free paths of sound waves, any electrons' heat and a film's interfaces are left out.", "known_error": "It usually reads low, and it failed its check on films. For about 55 bulk oxide glasses at room temperature, it gave a median 0.8 of the measured value, and 0.65 to 1.1 for eight in ten. About a quarter of those were measured as diffusivities, which we multiplied by our own heat capacities. For 19 oxide and nitride films the median was 0.8 too, but that range was 0.5 to 1.6, and it predicted the changes between one laboratory's films no better than assuming none. In–Zn and In–Ga–Zn oxides read 0.45 to 0.75, and no oxide of Hf or Zr could be checked. Other temperatures are nearly unchecked, and the cold values can be much lower still, as Si₃N₄'s was at 100 K.", "at_300_k_w_per_m_k": 0.839, "along_x_y_and_z_at_300_k_w_per_m_k": [0.836, 0.779, 0.903], "by_temperature_w_per_m_k": {"100 K": 0.405, "150 K": 0.569, "200 K": 0.692, "250 K": 0.778, "300 K": 0.839, "400 K": 0.914, "500 K": 0.955, "600 K": 0.979}}, "dielectric_response": {"method": "Perturbation theory in r²SCAN+rVV10 by our DFT code, on a shifted 2×2×2 mesh, with the ions' part from the harmonic modes at Γ. One soft mode can dominate that part in a cell.", "known_error": "These weren't themselves checked against measurements. In 356 oxide cells both constants were a median 2% above those of a method in VASP, whose static constant erred by about 25% against measured oxides. That one was 1.6 to 1.8 times too high for five of nine films with much La or Zr, and only 0.4 to 0.6 of the four highest measured constants, those of Nb₂O₅, SrTa₂O₆, LaLuO₃ and a bismuth borate.", "electronic_dielectric_constant": 4.59, "static_dielectric_constant": 30.3, "mean_born_charges_e": {"Hf": 4.96, "La": 4.35, "O": -2.55, "Ti": 4.8, "Zr": 4.95}}, "run_times": ["r²SCAN+rVV10 relaxation, perturbation theory with a field and Allen–Feldman sums in our DFT code (98 atoms): 602 s on 16 vCPUs (AMD EPYC)."]}